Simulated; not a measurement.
{"formula": "Ca3MgSn2", "space_group": "Ibam", "property": "Bader charges", "method": {"name": "r²SCAN, with Bader's analysis of the density", "program": "our DFT code", "known_error": "In our tests on over 100 crystals, our DFT code's and VASP's mean charges of an element differed by 0.01 e in the median, and by about 0.3 e at most, in perchlorates, where our DFT code's match a calculation with all the electrons."}, "notes": ["Sites are numbered by element in the order of the structure's list, and are given only where an element's atoms differ by 0.05 e or more.", "A Bader charge is not an oxidation state: in a salt it's usually smaller, and in an alloy it also counts how the atoms share the space.", "Our own script averages the atoms' charges, and gives any maximum of the density on a bond between two like atoms of a non-metal or metalloid to those atoms.", "The values leave out spin–orbit coupling."], "caution": "The crystal's structure or ground state is in some doubt; see the notes after the results.", "values": {"mean_charges_e": {"Ca": 1.33, "Mg": 1.37, "Sn": -2.69}, "charges_of_unlike_sites_e": {"Ca1": 1.25, "Ca2": 1.38}, "mean_basin_volumes_Å3": {"Ca": 17.0, "Mg": 9.4, "Sn": 61.3}}, "structure": {"cell": {"a": 6.885, "b": 15.825, "c": 6.721}, "sites": [["Ca", "4a", 0, 0, 0.25], ["Ca", "8j", 0.2206, 0.3229, 0], ["Mg", "4b", 0.5, 0, 0.25], ["Sn", "8j", 0.24, 0.6217, 0]], "relaxed_in": "r²SCAN", "starting_structure": "a calculated one from the Alexandria database"}, "ground_state": {"method": "r²SCAN", "program": "our DFT code", "energy_above_hull_meV_per_atom": 74, "magnetic_order": "none"}, "notes_on_the_results": {"notes": ["The remaining notes are on the crystal's structure and ground state.", "In r²SCAN, a gap as narrow as this crystal's is often half the real one, or less."]}, "run_times": {"this_property": ["Our DFT code, r²SCAN single point with Bader charges (12 atoms, 120 k-points): 25 s on 4 vCPUs (AMD EPYC)."]}}